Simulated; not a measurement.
{"material": "amorphous SiO₂/largely crystalline HfO₂ with an oxide layer of 50% Tb and 50% Ti", "family": "dipole layers between amorphous silica and largely crystalline hafnia", "design": {"dopant": "Tb", "codopant": "Ti", "share": 50}, "added_cations_1e14_per_cm2": {"Tb": 3.63, "Ti": 3.63}, "method": "Learned potentials made this structure. NEP89 quenched the two films, and PET-MAD relaxed them, and then, with every mass set to 25 u, melted the middle of the stack at 5000 K, held it at 3200 K for 4.5 ps, cooled it to 1400 K in 9 ps and then to 100 K, and relaxed it. r²SCAN in our DFT code at 500 eV (PAW, Γ point, dipole correction) then relaxed it for up to 12 steps, towards 0.12 eV/Å. Atoms tagged 0 stayed where the potentials put them, and those tagged 2 moved as one body. The undoped stacks' and crystalline oxides' values were calculated beforehand in our DFT code, with the same PAW files. A threshold shift is the vacuum step of a blank, which is the same stack with a layer of HfO₂, less this stack's. The learned potential is poor for open 4f shells, so it melted Y in place of Tb, and only the DFT relaxation tells the two apart. There Tb is trivalent, with its 4f electrons held in the core, so their levels are left out of the gap.", "check_against_measurements": "This method missed its check: for six elements, differences between mean shifts were 0.32 V off, where 0.25 was allowed and predicting no change gives 0.44. That supports a large change's direction, and not its size. The other quantities are unchecked. No measured shift was compared for Tb. Measured with Ti alone, in other stacks: about +0.25 V for 1 nm of its oxide (Maeng et al., Applied Physics Letters 96, 082905, 2010).", "limits": "There is no silicon channel, gate metal or fixed charge, and the layer was put at the interface by hand. The potentials have no explicit long-range electrostatics. PET-MAD's energies favour large dipoles more than r²SCAN's do, so it probably exaggerates differences between layers. The slab's free faces can set its gap. The melt's height is fixed by an assumed volume for each oxide, which the added thickness mostly repeats.", "note": "This is one small glass. Its step scatters from glass to glass by 0.6 to 1.2 V, depending on the layer, so only the mean of many is a prediction. A state's shares are as our DFT code divides it among the atoms, and another division would give other shares.", "caution": "Some of these results are doubtful; see the notes after them.", "zero_of_the_shifts": "The blank only adds HfO₂ to HfO₂, which should shift nothing, yet its vacuum step lies 0.26 ± 0.05 V from that of the stack with no layer, for an unknown cause. So the zero of these shifts is unsure by about that much, and those from the blank were mostly more negative than the measured ones. This layer's mean shift is negative from the blank and positive from the stack with no layer, so the calculation doesn't show which way it moves a threshold.", "threshold_shift_of_all_cells_V": {"mean": -0.234, "standard_error": 0.068, "cells": 128, "mean_from_the_stack_with_no_layer": 0.031}, "r2SCAN": {"vacuum_step_hafnia_less_silica_eV": -2.643, "slab_gap_eV": 2.485, "highest_filled_state_shares": {"Si": 0.03, "O": 0.95, "Hf": 0.0, "Ti": 0.01, "Tb": 0.01}, "lowest_empty_state_shares": {"Si": 0.0, "O": 0.21, "Hf": 0.05, "Ti": 0.74, "Tb": 0.0}, "threshold_shift_V": 1.027, "largest_force_left_eV_per_angstrom": 0.168, "dopants": {"Tb": {"effective_coordination_number": 5.04, "oxygen_bond_angstrom": 2.265, "share_of_its_oxygens_on_Si": 0.53, "share_of_its_oxygens_on_Hf": 0.42}, "Ti": {"effective_coordination_number": 4.33, "oxygen_bond_angstrom": 1.864, "share_of_its_oxygens_on_Si": 0.44, "share_of_its_oxygens_on_Hf": 0.38}}, "Si_O_Si_bridges": 40, "oxygens_on_one_Si": 16, "O_O_bonds": 0}, "structure_from_the_learned_potentials": {"cell_angstrom": [10.5, 10.5, 29.0], "elements": "Si O Si O O O O O O Si O O O O Si Si O Si O Si O O O O Si O Si Si O O Si O O Si Si Si O O O Si O Si O O O Si Si Si Si O O O O O O O O O O O Si Si O O Si O O Si O O O O Hf O O O O O O O O O O O Hf Hf Hf O Hf O O O O O Hf Hf O O Hf O Hf O O O Hf O O O O Hf Hf O O Hf O O O O Hf Hf O O Hf Hf O O Hf O O Hf O O O Hf Hf O O O Hf O Hf O Hf O Ti Ti Tb O Tb Tb O O Ti Tb O O O O O Ti O O O O O O", "tags": "1110101011001010111000011000011000001001101011011110011011100010000111001111212221121112122211122121222212112221222121112112111221111221122122221111111111111111111111", "positions_angstrom": [[5.557, 8.083, 11.707], [1.288, 4.599, 12.21], [1.383, 8.448, 10.717], [9.895, 1.526, 6.138], [7.39, 0.165, 12.834], [2.95, 8.216, 5.415], [1.286, 7.159, 11.684], [3.954, 6.67, 8.84], [2.272, 5.757, 18.104], [5.771, 5.026, 16.084], [7.539, 0.433, 5.369], [5.524, 9.154, 5.34], [1.437, 9.767, 11.732], [8.316, 4.594, 7.781], [0.699, 9.135, 15.226], [4.426, 3.384, 8.663], [4.77, 2.899, 10.135], [7.22, 4.521, 8.93], [2.214, 2.63, 10.333], [0.412, 2.685, 6.68], [1.203, 8.597, 7.327], [1.874, 0.763, 8.305], [1.94, 2.366, 6.264], [7.299, 5.881, 9.868], [8.176, 5.0, 10.985], [10.326, 4.081, 6.116], [7.068, 9.426, 5.811], [8.041, 10.284, 8.41], [0.317, 2.795, 8.309], [5.242, 8.499, 10.151], [0.165, 0.361, 11.731], [9.375, 7.399, 7.361], [2.1, 6.208, 6.91], [9.219, 7.242, 5.743], [4.06, 9.236, 6.07], [2.875, 1.327, 7.115], [8.142, 0.95, 15.72], [3.12, 4.274, 8.335], [8.546, 5.795, 5.418], [7.85, 9.799, 11.513], [4.726, 8.939, 12.761], [1.636, 7.568, 6.137], [5.196, 6.512, 12.025], [5.764, 4.244, 8.31], [7.921, 3.602, 10.113], [3.621, 2.618, 11.242], [8.265, 1.59, 6.246], [4.074, 8.257, 9.092], [0.842, 5.669, 11.113], [7.178, 8.341, 11.771], [7.596, 10.254, 9.964], [0.289, 7.352, 5.21], [3.415, 0.221, 6.071], [9.697, 5.52, 11.057], [2.696, 8.688, 9.819], [9.588, 9.929, 8.074], [7.326, 4.801, 12.347], [3.75, 1.202, 11.894], [9.175, 3.503, 17.72], [7.849, 1.303, 7.825], [10.303, 8.498, 8.124], [2.657, 5.803, 8.384], [1.496, 5.741, 9.576], [7.112, 9.356, 7.443], [8.732, 4.411, 6.237], [4.313, 8.902, 7.621], [8.168, 8.371, 5.209], [1.163, 1.851, 9.345], [0.122, 1.062, 10.272], [0.127, 8.27, 9.69], [4.19, 2.051, 7.761], [7.878, 3.098, 5.744], [2.482, 1.412, 16.349], [7.492, 8.741, 15.31], [4.218, 0.723, 20.091], [9.92, 9.58, 14.368], [0.695, 4.307, 23.79], [0.681, 8.562, 19.788], [4.197, 4.308, 23.79], [0.696, 9.557, 23.79], [9.448, 1.898, 21.781], [4.267, 3.246, 19.716], [0.323, 7.705, 15.939], [7.697, 9.556, 23.79], [7.641, 9.939, 18.535], [0.811, 4.265, 17.49], [5.877, 7.401, 19.696], [4.198, 9.556, 23.79], [2.371, 7.262, 19.614], [5.948, 9.874, 21.97], [5.945, 1.9, 21.781], [9.448, 9.873, 21.97], [9.273, 8.71, 17.963], [2.503, 8.461, 17.869], [4.133, 4.753, 18.315], [2.446, 8.406, 23.361], [4.194, 7.116, 23.728], [1.299, 5.01, 15.725], [9.448, 3.156, 23.363], [4.152, 8.468, 19.823], [4.197, 5.741, 22.26], [7.699, 4.307, 23.791], [7.699, 7.115, 23.731], [4.198, 1.866, 23.737], [9.521, 7.283, 19.677], [2.447, 4.625, 21.972], [0.969, 10.325, 16.352], [7.558, 3.307, 19.542], [9.448, 4.62, 21.968], [5.947, 3.156, 23.364], [9.448, 8.405, 23.361], [5.497, 3.741, 17.074], [0.697, 7.114, 23.734], [4.198, 0.494, 22.265], [2.441, 7.152, 21.776], [4.04, 5.97, 20.068], [0.698, 1.866, 23.736], [7.703, 0.771, 20.145], [9.439, 2.191, 19.623], [0.594, 9.985, 18.407], [2.449, 1.904, 21.782], [6.003, 8.694, 18.057], [4.255, 9.894, 18.266], [2.447, 3.158, 23.365], [0.328, 1.414, 12.898], [0.614, 0.792, 20.123], [2.449, 2.124, 19.688], [5.948, 4.624, 21.972], [5.948, 7.149, 21.778], [5.916, 2.032, 19.7], [7.942, 5.908, 20.099], [0.664, 6.091, 20.177], [4.47, 5.977, 16.531], [7.698, 0.491, 22.263], [0.697, 5.743, 22.26], [5.999, 0.723, 18.211], [3.921, 0.051, 16.389], [7.697, 1.865, 23.732], [0.699, 0.493, 22.264], [7.68, 8.492, 19.952], [7.699, 5.74, 22.261], [9.45, 7.149, 21.779], [5.947, 8.406, 23.36], [2.448, 9.877, 21.973], [7.786, 4.912, 18.462], [5.513, 4.893, 12.693], [2.448, 6.91, 16.029], [7.3, 5.531, 16.488], [8.72, 7.269, 16.236], [3.264, 10.315, 13.318], [9.33, 3.377, 14.762], [2.125, 8.762, 14.577], [8.15, 10.144, 14.454], [0.938, 3.291, 13.838], [2.595, 1.828, 14.491], [2.371, 0.601, 18.39], [9.396, 0.762, 18.21], [9.449, 9.793, 11.703], [0.605, 2.447, 16.424], [9.235, 2.382, 16.132], [5.61, 4.862, 14.503], [9.4, 5.976, 18.043], [6.033, 5.665, 18.665], [4.047, 3.824, 12.295], [0.709, 3.243, 19.435], [2.691, 3.166, 17.7]]}, "structure_after_r2SCAN": {"cell_angstrom": [10.5, 10.5, 29.0], "elements": "Si O Si O O O O O O Si O O O O Si Si O Si O Si O O O O Si O Si Si O O Si O O Si Si Si O O O Si O Si O O O Si Si Si Si O O O O O O O O O O O Si Si O O Si O O Si O O O O Hf O O O O O O O O O O O Hf Hf Hf O Hf O O O O O Hf Hf O O Hf O Hf O O O Hf O O O O Hf Hf O O Hf O O O O Hf Hf O O Hf Hf O O Hf O O Hf O O O Hf Hf O O O Hf O Hf O Hf O Ti Ti Tb O Tb Tb O O Ti Tb O O O O O Ti O O O O O O", "tags": "1110101011001010111000011000011000001001101011011110011011100010000111001111212221121112122211122121222212112221222121112112111221111221122122221111111111111111111111", "positions_angstrom": [[5.379, 8.224, 11.822], [1.117, 4.587, 12.026], [1.378, 8.495, 10.694], [9.895, 1.526, 6.138], [7.216, 0.378, 12.656], [2.95, 8.216, 5.415], [1.32, 7.186, 11.648], [3.954, 6.67, 8.84], [1.773, 6.009, 17.847], [5.406, 5.028, 15.918], [7.539, 0.433, 5.369], [5.524, 9.154, 5.34], [1.365, 9.823, 11.686], [8.316, 4.594, 7.781], [0.223, 9.262, 15.154], [4.426, 3.384, 8.663], [4.738, 2.817, 10.12], [7.207, 4.589, 8.912], [2.173, 2.589, 10.334], [0.412, 2.685, 6.68], [1.203, 8.597, 7.327], [1.874, 0.763, 8.305], [1.94, 2.366, 6.264], [7.225, 6.011, 9.768], [8.088, 5.227, 10.95], [10.326, 4.081, 6.116], [7.068, 9.426, 5.811], [8.041, 10.284, 8.41], [0.317, 2.795, 8.309], [5.159, 8.506, 10.226], [0.046, 0.345, 11.706], [9.375, 7.399, 7.361], [2.1, 6.208, 6.91], [9.219, 7.242, 5.743], [4.06, 9.236, 6.07], [2.875, 1.327, 7.115], [7.618, 1.158, 15.646], [3.12, 4.274, 8.335], [8.546, 5.795, 5.418], [7.741, 9.844, 11.495], [4.505, 9.14, 12.793], [1.636, 7.568, 6.137], [5.012, 6.688, 12.284], [5.764, 4.244, 8.31], [7.89, 3.769, 10.177], [3.563, 2.698, 11.231], [8.265, 1.59, 6.246], [4.056, 8.262, 9.087], [0.761, 5.762, 11.014], [7.011, 8.448, 11.931], [7.535, 10.216, 9.938], [0.289, 7.352, 5.21], [3.415, 0.221, 6.071], [9.602, 5.78, 11.028], [2.669, 8.723, 9.778], [9.588, 9.929, 8.074], [7.243, 5.108, 12.325], [3.703, 1.425, 12.132], [8.666, 3.916, 17.484], [7.849, 1.303, 7.825], [10.303, 8.498, 8.124], [2.657, 5.803, 8.384], [1.44, 5.785, 9.507], [7.112, 9.356, 7.443], [8.732, 4.411, 6.237], [4.313, 8.902, 7.621], [8.168, 8.371, 5.209], [1.13, 1.829, 9.334], [0.044, 1.089, 10.27], [0.106, 8.288, 9.698], [4.19, 2.051, 7.761], [7.878, 3.098, 5.744], [1.947, 1.755, 16.133], [6.77, 9.041, 15.207], [3.676, 1.14, 19.801], [9.24, 9.394, 14.487], [0.13, 4.726, 23.502], [0.216, 8.941, 19.3], [3.632, 4.726, 23.503], [0.131, 9.975, 23.503], [8.883, 2.317, 21.493], [3.704, 3.642, 19.523], [-0.01, 7.91, 16.05], [7.132, 9.974, 23.502], [7.05, 10.358, 18.214], [0.309, 4.568, 17.255], [5.348, 7.855, 19.444], [3.633, 9.974, 23.503], [1.874, 7.63, 19.28], [5.382, 10.292, 21.683], [5.38, 2.319, 21.494], [8.883, 10.291, 21.682], [8.69, 9.157, 17.653], [2.445, 8.52, 17.464], [3.649, 5.11, 18.139], [1.881, 8.824, 23.074], [3.628, 7.534, 23.44], [0.744, 5.215, 15.46], [8.883, 3.575, 23.076], [3.603, 8.909, 19.644], [3.632, 6.16, 21.973], [7.134, 4.725, 23.504], [7.134, 7.533, 23.443], [3.633, 2.285, 23.45], [8.968, 7.696, 19.37], [1.882, 5.044, 21.684], [0.444, 10.59, 16.101], [7.052, 3.743, 19.368], [8.883, 5.039, 21.68], [5.382, 3.574, 23.076], [8.883, 8.824, 23.074], [5.337, 3.97, 17.221], [0.132, 7.533, 23.447], [3.633, 0.912, 21.977], [1.876, 7.57, 21.489], [3.502, 6.367, 19.802], [0.133, 2.284, 23.449], [7.108, 1.188, 19.846], [8.881, 2.661, 19.391], [-0.102, 10.474, 18.115], [1.884, 2.322, 21.495], [5.451, 9.074, 17.788], [3.699, 10.169, 17.935], [1.882, 3.576, 23.078], [0.123, 1.322, 12.952], [0.034, 1.185, 19.842], [1.946, 2.424, 19.408], [5.383, 5.042, 21.685], [5.383, 7.568, 21.491], [5.377, 2.45, 19.352], [7.33, 6.362, 19.83], [0.104, 6.512, 19.874], [3.977, 5.831, 16.144], [7.133, 0.91, 21.976], [0.132, 6.161, 21.973], [5.406, 1.104, 17.893], [3.356, 0.331, 16.004], [7.132, 2.283, 23.445], [0.134, 0.912, 21.976], [7.144, 8.944, 19.666], [7.134, 6.159, 21.974], [8.885, 7.567, 21.491], [5.382, 8.825, 23.073], [1.883, 10.296, 21.686], [7.178, 5.305, 18.198], [5.413, 4.992, 12.651], [2.058, 7.053, 15.709], [6.815, 5.817, 16.23], [8.265, 7.612, 15.888], [3.06, 10.508, 13.492], [8.791, 3.516, 14.532], [1.582, 8.922, 14.381], [7.6, 10.348, 14.387], [0.434, 3.435, 13.653], [2.211, 2.329, 14.37], [1.822, 0.838, 18.134], [8.782, 1.244, 17.954], [9.336, 9.768, 11.723], [0.052, 2.678, 16.273], [8.676, 2.656, 15.982], [5.427, 4.48, 14.422], [8.757, 6.408, 17.793], [5.45, 6.183, 18.343], [3.952, 4.08, 12.057], [0.201, 3.608, 19.187], [2.22, 3.433, 17.458]]}, "notes_on_the_results": {"known_limit": "Where our DFT code holds a lanthanide's 4f shell in the core, it uses pslibrary's PAW files with an added f projector. That projector was set by agreement with VASP, so a repeat in VASP isn't wholly independent. "}, "run_times": ["melt and quench of 2 cells with the learned potential PET-MAD, 64 runs (166 atoms): 2,041 to 7,983 s each on 4 vCPUs (AMD EPYC, Intel Xeon).", "r²SCAN relaxation in our DFT code, 128 runs (166 atoms): 125 to 1,268 s each on 16 vCPUs (AMD EPYC, Intel Xeon).", "HSE06 single point in our DFT code, 4 runs (166 atoms): 578 to 921 s each on 16 vCPUs (AMD EPYC, Intel Xeon)."]}